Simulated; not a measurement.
{"formula": "Au3NbTe4", "space_group": "P-43m", "property": "band gap", "method": {"name": "HSE06, without phonons or spin–orbit coupling, but for the values that name the coupling", "program": "dft", "known_error": "In our tests on 150 semiconductors to which it gave 1 to 4 eV, HSE06 missed the measured gap by 0.3 eV on average, and was up to about 1 eV too narrow in ionic ones."}, "notes": ["HSE06's band edges were sought on its k-mesh, at points where the ground state's bands lie at or near their edges, and where its own levels pointed to a narrower gap. So a place that symmetry doesn't fix is usually taken from those bands, and is only rough.", "The change that spin–orbit coupling makes to the gap is from HSE06 made self-consistent with it.", "In our tests on 16 gaps under 4 eV, HSE06 with the coupling was 0.2 eV narrower than measured on average, and it can be 1 eV narrower in an ionic crystal.", "Coordinates of k are in the reciprocal axes of the conventional cell."], "values": {"band_gap_eV": 1.57, "gap_type": "indirect", "valence_top_at": "R", "conduction_bottom_at": "near k = (0.5, 0.5, 0.17)", "least_direct_gap_eV": 1.77, "least_direct_gap_at": "near k = (0.5, 0.5, 0.26)", "band_gap_with_spin_orbit_eV": 1.46, "least_direct_gap_with_spin_orbit_eV": 1.75}, "structure": {"cell": {"a": 6.209}, "sites": [["Au", "3c", 0, 0.5, 0.5], ["Nb", "1b", 0.5, 0.5, 0.5], ["Te", "4e", 0.2462, 0.2462, 0.2462]], "relaxed_in": "r²SCAN+rVV10", "starting_structure": "a calculated one from the Alexandria database"}, "ground_state": {"method": "r²SCAN+rVV10", "program": "dft", "energy_above_hull_meV_per_atom": 1, "band_gap_eV": 1.18, "band_gap_with_spin_orbit_eV": 1.09, "magnetic_order": "none"}, "run_times": {"this_property": ["HSE06 single point with band energies, 2 runs (8 atoms): 13 s (3×3×3 k-mesh, bands at 4 k-points) and 47 s (54 k-points, bands at 5 k-points) on 16 vCPUs (AMD EPYC).", "HSE06+SOC single point with band energies (8 atoms, 3×3×3 k-mesh, bands at 4 k-points): 2.4 min on 16 vCPUs (AMD EPYC).", "Together these used 54 vCPU-minutes."]}}